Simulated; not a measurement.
{"formula": "Ca2Ta2O7", "space_group": "Cmc2_1", "property": "large polarons", "method": {"name": "r²SCAN, by Fröhlich's model and Feynman's solution of it, from the band masses, the Born charges and the vibrations at Γ", "program": "dft", "known_error": "In our tests on six simple semiconductors and halides, the electrons' coupling lay within 20% of the value that follows from measurements in five (listed by Devreese, arXiv:cond-mat/0004497) and was half of it in CuCl (whose measured phonon we took from memory), and holes, edges of d or f bands and compounds of Pb, Bi or Po weren't tested."}, "notes": ["Spin–orbit coupling is left out. Where an edge is made of the levels of Ta, other than s levels, it can change that carrier's mass severalfold, and the other values change with the mass.", "Masses are in electron masses, at the polar phonons' energy from each band edge, and α is the Fröhlich coupling. The model leaves out short-range forces, which can trap a carrier whatever its α.", "Here k is in the reciprocal vectors of the cell that is given.", "The remaining notes are on the crystal's structure and ground state.", "In a wide-gap oxide of Ti, V, Nb, Ta, Mo or W, the gap in r²SCAN is typically 0 to 15% below the measured edge of absorption, by our tests."], "structure": {"cell": {"a": 3.902, "b": 26.639, "c": 5.546}, "sites": [["Ca", "4a", 0, 0.0557, 0], ["Ca", "4a", 0, 0.2164, 0.4353], ["Ta", "4a", 0, 0.34, 0.4627], ["Ta", "4a", 0, 0.4458, 0.9771], ["O", "4a", 0, 0.0443, 0.4724], ["O", "4a", 0, 0.148, 0.9757], ["O", "4a", 0, 0.2864, 0.6836], ["O", "4a", 0, 0.2981, 0.194], ["O", "4a", 0, 0.3906, 0.766], ["O", "4a", 0, 0.4104, 0.2812], ["O", "4a", 0, 0.488, 0.6679]], "relaxed_in": "r²SCAN", "starting_structure": "a guess, made by putting other elements into another crystal's structure, and relaxing or resizing it with learned potentials"}, "values": {"electron_frohlich_coupling": 3.08, "electron_polaron_binding_meV": 209, "electron_polaron_mass_m_e": 1.7, "hole_frohlich_coupling": null, "hole_polaron_binding_meV": null, "hole_polaron_mass_m_e": null, "mean_longitudinal_polar_phonon_meV": 66}, "ground_state": {"method": "r²SCAN", "program": "dft", "energy_above_hull_meV_per_atom": 20, "magnetic_order": "none"}, "notes_on_the_results": {"notes": ["ε∞ is 4.17 and ε₀ is 66.9, and 1/ε∞ − 1/ε₀, as a mean over directions, is 0.220. The longitudinal polar modes that screen most lie between 31 and 104 meV. One mean stands for them only roughly.", "Electrons, at Γ: the conductivity mass is 0.81, and α uses ⟨√m⟩² = 0.84. Summed over the polar modes, α is 3.08, and with a mean phonon of 65 meV the length √(ħ/2mω) is 8.3 Å. The polaron is bound by 209 meV, and its mass is 1.7. With the band's anisotropy, the coupling adds to the polaron's mass, to first order, as α = 3.54 would in a round band. By direction and band, the masses run from about 0.38 to 2.0 or more, so one mass stands for them only roughly.", "Holes, at the zone-boundary point k = (0.5, 0.5, 0): the conductivity mass is 2.9, and α uses ⟨√m⟩² = 4.5. Summed over the polar modes, α is 7.19, and with a mean phonon of 65 meV the length √(ħ/2mω) is 3.6 Å. The polaron is bound by 542 meV, and its mass is 110. With the band's anisotropy, the coupling adds to the polaron's mass, to first order, as α = 11.01 would in a round band. By direction and band, the masses run from about 1.1 to 34 or more, so one mass stands for them only roughly. The polaron's binding and mass are unsure, since so strongly coupled a carrier may well trap itself and hop, which a large polaron's model doesn't describe. None of these numbers for the holes counts as a value, since in r²SCAN another valley, or a flat stretch of the band, lies within 0.05 eV of their edge, and the model leaves that out.", "Each band within 0.12 eV of an edge is calculated out to 0.4 Å⁻¹ from it, and interpolated smoothly between the calculated directions. The conductivity mass is from the carriers' mean squared speed in those bands, by Boltzmann's weights. Their kT is set to two fifths of the phonons' energy, so that a parabolic band's current would be carried at that energy.", "For the coupling and the range of masses, a band is taken as a parabola in each direction, which understates α and the polaron's mass where it flattens further out. Where it doesn't reach the phonons' energy, the parabola is fitted where it comes nearest to that, and is rough. In the coupling, a split-off band counts by its Boltzmann factor at 300 K, or is left out if it's over 0.04 eV away and flat in some direction. A polaron's mass is the conductivity mass times the factor that Feynman's whole solution gives for the ellipsoid that best fits its band.", "The remaining notes are on the crystal's structure and ground state.", "The crystal lies 20 meV per atom above another structure of this formula, one built by analogy with a form of Ca₂Nb₂O₇, in space group P2_1."]}, "run_times": {"this_property": ["r²SCAN DFPT Γ-point phonons, permittivity and Born charges with their ground state (22 atoms, 40 k-points, further k-points of its own for the field's response): 75 s on 16 vCPUs (AMD EPYC).", "r²SCAN DFPT Γ-point phonons with their ground state (22 atoms, 160 k-points): 2.7 min on 16 vCPUs (AMD EPYC).", "r²SCAN single point with band energies, 2 runs (22 atoms, 40 k-points): 17 s (bands at 56 k-points) and 24 s (bands at 91 k-points) on 16 vCPUs (AMD EPYC).", "r²SCAN single point with band energies, 3 runs (22 atoms, 40 k-points): from 25 s (bands at 11 k-points) to 31 s (bands at 14 k-points) on 4 vCPUs (Intel Xeon), summing to 82 s.", "Together these used 79 vCPU-minutes."]}}